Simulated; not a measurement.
{"formula": "PtS2", "space_group": "P-3m1", "property": "point defect", "of": {"defect": "Mn on Pt's site"}, "method": {"name": "HSE06 supercell at one k-point, with the atoms held where r²SCAN+rVV10 left them after a search in PBEsol, and corrected for its size", "program": "VASP 6.6.1, with our DFT code for the band gap and the permittivities, and pydefect 0.10.1 for the correction", "known_error": "Twelve levels of V to Ni in five semiconductors, none an oxide or halide, lay 0.2 eV too near the valence band on average and up to 0.75."}, "notes": ["Charges from +3 to −3 were calculated, in a supercell of 54 atoms whose images lie 10.7 Å apart. There, at one mean-value k-point, away from Γ, VASP relaxed 38 defect structures with PBEsol, and then, with r²SCAN+rVV10, the best at each charge that the defect held. A relaxation stops, often at its first step in the second functional, once it is predicted to gain under 4 meV more in the first or 8 meV in the second, and that gain is counted. One that runs out of steps may have up to 50 meV left. The size correction (after Kumagai and Oba) uses a static permittivity of 9.8 to 19.3 by axis.", "Where Mn has a partly filled d or f shell, its levels are less sure, since its structures and spins come from semilocal functionals, and a hybrid too can misplace such a shell. This method has missed carriers that trap themselves on low-spin Co in its oxides, so it may miss one on Pt here, and a level near a band edge may in truth be deeper.", "Only the nearest neighbours are listed, so longer bonds may be left out."], "caution": "The crystal's structure or ground state is in some doubt; see the notes after the results.", "structure": {"cell": {"a": 3.552, "c": 5.128}, "sites": [["Pt", "1a", 0, 0, 0], ["S", "2d", "1/3", "2/3", 0.2391]], "relaxed_in": "r²SCAN+rVV10", "starting_structure": "a calculated one from the Open Quantum Materials Database"}, "values": {"host_band_gap_eV": 1.22}, "ground_state": {"method": "r²SCAN+rVV10", "program": "our DFT code", "energy_above_hull_meV_per_atom": 0, "magnetic_order": "none"}, "notes_on_the_results": {"notes": ["VASP then ran HSE06 on five of the defect's structures and on the perfect cell, with the atoms held. Those are the states that were stable in r²SCAN or might become so, with any other spin that lay lowest in PBEsol but that neither of the two could hold, and the hybrid hasn't tested any other charge. The valence-band top is the perfect cell's highest level, moved by r²SCAN's step from its k-point to the true top, and the gap of 1.2 eV is HSE06's by our DFT code. These values leave out spin–orbit coupling, which widens the ground state's gap by 0.05 eV.", "As the Fermi level rises through the gap, the defect's charge goes from 0 to −1. (0/−1) lies 0.70 eV above the valence-band top and 0.52 eV below the conduction-band bottom. No positive state was found to be stable in the gap.", "Counting from the valence-band top, the study from r²SCAN+rVV10's energies, in the same gap, has (0/−1) at 0.90 eV.", "At a charge of 0, with three unpaired electrons and 82% of the atoms' spin on one Mn, it has 6 S at 2.36 Å, where Pt had 6 S at 2.39 Å. At a charge of −1, with four unpaired electrons and 90% of the atoms' spin on one Mn, it has 6 S at 2.36 to 2.46 Å, where Pt had 6 S at 2.39 Å.", "In HSE06 some of the charge is in a band at a charge of +3, +1 and −3, so those are left out.", "The remaining notes are on the crystal's structure and ground state.", "The crystal's relaxation began in space group C2/m with 3 atoms in the primitive cell, and ended within 0.03 Å of the higher symmetry of space group P-3m1.", "At its size, the gap in r²SCAN+rVV10 is typically 20 to 40% too narrow, by our tests, and can be under half the real one."]}, "run_times": {"this_property": ["Our DFT code, r²SCAN single point, 2 runs (3 atoms): 4 s (240 k-points) and 8 s (864 k-points) on 4 vCPUs.", "Our DFT code, r²SCAN single point with band energies, 3 runs (3 atoms, 450 k-points): from 4 s (bands at 47 k-points) to 7 s (bands at 232 k-points) on 4 vCPUs, summing to 15 s.", "Our DFT code, HSE06 single point with band energies (3 atoms, 288 k-points, bands at 3 k-points): 12 s on 16 vCPUs (AMD EPYC).", "Our DFT code, HSE06 single point (3 atoms, 288 k-points): 9 s on 16 vCPUs (Intel Xeon).", "Our DFT code, r²SCAN single point with band energies (3 atoms, 384 k-points, bands at 4 k-points): 4 s on 4 vCPUs (Intel Xeon).", "Our DFT code, r²SCAN DFPT Γ-point phonons, permittivity and Born charges with their ground state (3 atoms, 450 k-points, 1,323-point k-mesh for the density and further k-points of its own for the field's response): 48 s on 4 vCPUs (Intel Xeon).", "pydefect, finite-size charge corrections, 46 runs: 1 to 3 s each on 4 vCPUs, summing to 99 s.", "Its runs, timed or not, include those on the perfect crystal, and the semilocal search for the defect's structures."]}}